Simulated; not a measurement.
{"material": "amorphous SiO₂/largely crystalline HfO₂ with an oxide layer of 50% Ge and 50% Li, at 3.6×10¹⁴ cations/cm²", "family": "thinner and thicker dipole layers between amorphous silica and largely crystalline hafnia", "design": {"dopant": "Li", "codopant": "Ge", "share": 50, "cations": 4}, "added_cations_1e14_per_cm2": {"Ge": 1.81, "Li": 1.81}, "method": "Learned potentials made this structure. NEP89 quenched the two films, and PET-MAD relaxed them, and then, with every mass set to 25 u, melted the middle of the stack at 5000 K, held it at 3200 K for 4.5 ps, cooled it to 1400 K in 9 ps and then to 100 K, and relaxed it. r²SCAN at 500 eV (PAW, Γ point, dipole correction) then relaxed it for up to 12 steps, towards 0.12 eV/Å. Atoms tagged 0 stayed where the potentials put them, and those tagged 2 moved as one body. The undoped stacks' and crystalline oxides' values were calculated beforehand in the DFT code, with the same PAW files. A threshold shift is the vacuum step of a blank, which is the same stack with a layer of HfO₂, less this stack's. The blank's layer has as many cations as this one. What HSE06 adds to the blank is taken from a blank with eight. No cell was tested for whether bonds still join the silica to the hafnia.", "check_against_measurements": "At this dose the method failed its check. With La, Al and Y, mean shifts from the blank were 0.165 V off, where predicting no shift gives 0.166, though the three came out in the measured order. From the stack with no layer, which wasn't the check's zero, they were 0.05 V off. The measured values were interpolated or scaled from other doses, and the other elements and quantities are unchecked at this one. No measured shift was compared for Ge. No measured shift was compared for Li.", "limits": "There is no silicon channel, gate metal or fixed charge, and the layer was put at the interface by hand. The potentials have no explicit long-range electrostatics. PET-MAD's energies favour large dipoles more than r²SCAN's do, so it probably exaggerates differences between layers. The slab's free faces can set its gap. The melt's height is fixed by an assumed volume for each oxide, which the added thickness mostly repeats.", "note": "This is one small glass. Its step scatters from glass to glass by 0.6 to 1.2 V, depending on the layer, so only the mean of many is a prediction. A state's shares are as the DFT code divides it among the atoms, and another division would give other shares.", "zero_of_the_shifts": "The blank only adds HfO₂ to HfO₂, which should shift nothing, yet its vacuum step lies 0.21 ± 0.05 V from that of the stack with no layer, for an unknown cause. So the zero of these shifts is unsure by about that much, and those from the blank were mostly more negative than the measured ones.", "threshold_shift_of_all_cells_V": {"mean": -0.476, "standard_error": 0.076, "cells": 126, "mean_from_the_stack_with_no_layer": -0.257}, "r2SCAN": {"vacuum_step_hafnia_less_silica_eV": -0.575, "slab_gap_eV": 4.301, "highest_filled_state_shares": {"Si": 0.0, "O": 0.94, "Hf": 0.05, "Ge": 0.0, "Li": 0.0}, "lowest_empty_state_shares": {"Si": 0.01, "O": 0.39, "Hf": 0.56, "Ge": 0.05, "Li": 0.0}, "threshold_shift_V": -1.833, "largest_force_left_eV_per_angstrom": 0.105, "dopants": {"Ge": {"effective_coordination_number": 4.4, "oxygen_bond_angstrom": 1.798, "share_of_its_oxygens_on_Si": 0.33, "share_of_its_oxygens_on_Hf": 0.78}, "Li": {"effective_coordination_number": 2.66, "oxygen_bond_angstrom": 1.94, "share_of_its_oxygens_on_Si": 0.5, "share_of_its_oxygens_on_Hf": 0.83}}, "Si_O_Si_bridges": 41, "oxygens_on_one_Si": 14, "O_O_bonds": 0}, "structure_from_the_learned_potentials": {"cell_angstrom": [10.5, 10.5, 27.0], "elements": "Si O O O O O Si O O O O O Si Si O Si O O O Si O O O Si O Si Si Si O O Si Si O Si Si Si O O O Si Si O Si O O Si O O O O O Si O Si O O O O Si O Si O Si O O O O O O O O O O O O O O O Hf Hf O O O O O Hf Hf Hf Hf O O O O O O O Hf O Hf Hf O Hf O Hf Hf O O O O O Hf O O O O O O Hf O O O Hf O O Hf Hf O Hf O O Hf O Hf Hf O Hf O O O O O O Hf Hf Ge Ge O O Li O O Li O", "tags": "110111110011111110000100100001110110001000001000001010101010001011100111111222121221212111212211212222212221112112122112121111122212212211122211111111111", "positions_angstrom": [[10.109, 0.989, 11.508], [0.95, 6.642, 12.576], [5.498, 1.942, 7.604], [4.849, 7.658, 11.407], [8.617, 1.541, 11.892], [3.457, 8.418, 9.411], [2.667, 7.012, 9.188], [2.221, 1.99, 14.681], [8.62, 5.064, 6.504], [3.021, 6.167, 7.81], [3.412, 1.802, 12.291], [7.71, 3.906, 11.0], [4.797, 8.812, 10.284], [7.444, 2.687, 12.085], [1.743, 5.418, 14.788], [7.462, 7.366, 13.031], [5.558, 5.31, 10.433], [2.45, 4.68, 5.601], [6.457, 4.384, 7.833], [3.416, 8.642, 6.065], [3.221, 0.674, 7.244], [8.003, 5.809, 9.176], [1.993, 8.897, 6.861], [6.089, 3.212, 6.782], [9.007, 7.463, 13.388], [8.752, 9.887, 7.126], [2.376, 6.126, 6.296], [6.188, 8.374, 7.616], [5.011, 3.895, 5.778], [3.962, 1.759, 9.735], [0.954, 5.215, 13.381], [4.549, 1.361, 11.226], [9.232, 0.253, 5.827], [7.202, 5.369, 10.556], [8.495, 10.078, 15.024], [0.744, 7.982, 7.388], [3.233, 3.182, 7.597], [9.786, 8.64, 7.299], [1.078, 7.564, 8.954], [7.53, 5.58, 7.62], [8.826, 3.444, 6.405], [0.48, 1.343, 7.444], [0.002, 1.269, 5.885], [3.533, 9.895, 5.035], [3.027, 6.046, 10.432], [3.462, 3.5, 5.997], [7.404, 2.807, 5.934], [4.726, 8.61, 6.998], [8.807, 0.345, 8.446], [3.287, 2.171, 5.091], [4.318, 5.544, 12.825], [3.953, 1.818, 8.146], [0.791, 1.483, 12.484], [2.821, 0.724, 5.638], [9.918, 4.783, 13.708], [9.991, 2.781, 5.478], [5.988, 1.999, 11.635], [9.069, 2.975, 7.947], [4.426, 6.093, 11.297], [6.768, 6.92, 7.198], [9.789, 1.638, 8.504], [0.836, 6.633, 6.457], [2.053, 2.324, 13.098], [7.237, 9.408, 6.952], [4.728, 10.232, 11.037], [10.363, 1.652, 10.001], [4.421, 7.92, 14.574], [3.229, 7.18, 5.384], [1.272, 0.677, 5.124], [7.457, 6.586, 11.596], [7.478, 3.348, 13.55], [6.047, 8.657, 9.219], [9.257, 3.36, 16.096], [6.157, 5.786, 17.86], [2.874, 7.136, 16.701], [10.057, 5.307, 21.916], [2.0, 5.313, 21.955], [7.568, 3.565, 20.147], [10.152, 3.752, 17.864], [0.852, 0.057, 21.536], [3.787, 3.281, 16.387], [10.094, 3.557, 19.959], [2.001, 8.806, 21.955], [6.612, 8.719, 13.183], [4.801, 5.319, 21.897], [4.846, 0.064, 17.847], [3.432, 8.812, 20.421], [5.352, 3.97, 17.587], [8.351, 4.732, 14.852], [3.615, 8.946, 18.343], [4.803, 1.818, 21.899], [8.889, 6.31, 16.114], [10.094, 7.059, 19.959], [4.842, 7.064, 19.939], [9.211, 0.348, 16.286], [6.184, 1.661, 17.732], [8.685, 5.315, 20.443], [3.668, 5.22, 18.306], [8.684, 1.815, 20.443], [0.852, 7.06, 21.538], [7.57, 7.067, 20.148], [6.092, 0.067, 21.531], [4.801, 8.816, 21.895], [0.138, 8.505, 13.031], [0.853, 3.558, 21.538], [2.314, 0.059, 20.137], [4.841, 3.562, 19.942], [1.518, 8.855, 14.387], [7.758, 8.741, 15.512], [8.906, 5.251, 18.424], [6.094, 3.566, 21.53], [5.777, 8.636, 17.012], [0.816, 5.521, 17.627], [7.241, 5.316, 21.96], [0.678, 8.569, 17.198], [2.316, 3.562, 20.14], [10.057, 8.815, 21.915], [5.831, 9.292, 15.007], [1.422, 3.16, 17.117], [2.003, 1.808, 21.955], [9.083, 1.876, 18.264], [6.094, 7.066, 21.528], [1.735, 3.892, 12.74], [6.743, 6.253, 14.133], [2.397, 8.99, 16.083], [2.488, 5.039, 16.52], [10.316, 9.829, 11.368], [3.433, 1.811, 20.423], [7.244, 1.818, 21.965], [7.566, 0.068, 20.149], [4.618, 7.08, 17.801], [7.241, 8.818, 21.961], [3.432, 5.314, 20.423], [10.302, 10.281, 17.847], [2.313, 7.062, 20.136], [8.684, 8.817, 20.442], [8.951, 8.791, 18.324], [6.802, 3.711, 16.202], [3.476, 1.485, 18.162], [4.84, 0.065, 19.942], [10.061, 1.808, 21.912], [10.092, 0.055, 19.956], [9.892, 6.949, 17.695], [7.76, 1.964, 16.545], [2.539, 1.918, 16.487], [4.904, 6.258, 14.317], [7.13, 0.596, 15.029], [4.144, 10.342, 15.902], [7.307, 7.281, 16.676], [4.601, 5.524, 15.852], [1.572, 0.38, 16.819], [10.165, 8.863, 9.838], [9.512, 10.025, 13.84]]}, "structure_after_r2SCAN": {"cell_angstrom": [10.5, 10.5, 27.0], "elements": "Si O O O O O Si O O O O O Si Si O Si O O O Si O O O Si O Si Si Si O O Si Si O Si Si Si O O O Si Si O Si O O Si O O O O O Si O Si O O O O Si O Si O Si O O O O O O O O O O O O O O O Hf Hf O O O O O Hf Hf Hf Hf O O O O O O O Hf O Hf Hf O Hf O Hf Hf O O O O O Hf O O O O O O Hf O O O Hf O O Hf Hf O Hf O O Hf O Hf Hf O Hf O O O O O O Hf Hf Ge Ge O O Li O O Li O", "tags": "110111110011111110000100100001110110001000001000001010101010001011100111111222121221212111212211212222212221112112122112121111122212212211122211111111111", "positions_angstrom": [[10.139, 0.88, 11.425], [1.005, 6.549, 12.368], [5.498, 1.942, 7.604], [4.87, 7.538, 11.342], [8.633, 1.413, 11.791], [3.432, 8.378, 9.427], [2.648, 6.975, 9.191], [2.2, 1.939, 14.562], [8.62, 5.064, 6.504], [3.021, 6.167, 7.81], [3.459, 1.708, 12.265], [7.734, 3.778, 10.85], [4.792, 8.741, 10.28], [7.483, 2.577, 11.96], [1.803, 5.304, 14.566], [7.533, 7.296, 12.902], [5.595, 5.226, 10.308], [2.45, 4.68, 5.601], [6.457, 4.384, 7.833], [3.416, 8.642, 6.065], [3.221, 0.674, 7.244], [8.068, 5.78, 9.138], [1.993, 8.897, 6.861], [6.089, 3.212, 6.782], [9.085, 7.383, 13.225], [8.752, 9.887, 7.126], [2.376, 6.126, 6.296], [6.188, 8.374, 7.616], [5.011, 3.895, 5.778], [3.966, 1.697, 9.722], [1.0, 5.119, 13.169], [4.571, 1.279, 11.19], [9.232, 0.253, 5.827], [7.235, 5.261, 10.471], [8.538, 9.99, 14.781], [0.744, 7.982, 7.388], [3.233, 3.182, 7.597], [9.786, 8.64, 7.299], [1.061, 7.528, 8.948], [7.53, 5.58, 7.62], [8.826, 3.444, 6.405], [0.48, 1.343, 7.444], [0.002, 1.269, 5.885], [3.533, 9.895, 5.035], [3.034, 5.954, 10.375], [3.462, 3.5, 5.997], [7.404, 2.807, 5.934], [4.726, 8.61, 6.998], [8.807, 0.345, 8.446], [3.287, 2.171, 5.091], [4.374, 5.382, 12.696], [3.953, 1.818, 8.146], [0.828, 1.354, 12.395], [2.821, 0.724, 5.638], [9.963, 4.7, 13.489], [9.991, 2.781, 5.478], [6.022, 1.898, 11.549], [9.069, 2.975, 7.947], [4.457, 5.976, 11.191], [6.768, 6.92, 7.198], [9.789, 1.638, 8.504], [0.836, 6.633, 6.457], [2.066, 2.239, 12.983], [7.237, 9.408, 6.952], [4.713, 10.149, 11.039], [10.398, 1.652, 9.976], [4.488, 7.822, 14.355], [3.229, 7.18, 5.384], [1.272, 0.677, 5.124], [7.498, 6.458, 11.51], [7.526, 3.268, 13.402], [6.041, 8.64, 9.212], [9.35, 3.254, 15.864], [6.23, 5.697, 17.622], [2.936, 7.022, 16.476], [10.123, 5.184, 21.679], [2.066, 5.19, 21.718], [7.634, 3.442, 19.91], [10.226, 3.647, 17.641], [0.918, -0.065, 21.299], [3.875, 3.167, 16.173], [10.16, 3.434, 19.722], [2.067, 8.684, 21.719], [6.682, 8.655, 12.958], [4.868, 5.196, 21.66], [4.946, -0.048, 17.625], [3.498, 8.689, 20.184], [5.431, 3.87, 17.367], [8.427, 4.658, 14.682], [3.679, 8.842, 18.102], [4.869, 1.695, 21.662], [8.959, 6.241, 15.898], [10.16, 6.936, 19.722], [4.909, 6.941, 19.702], [9.26, 0.23, 16.049], [6.274, 1.542, 17.499], [8.751, 5.192, 20.206], [3.743, 5.112, 18.074], [8.751, 1.692, 20.206], [0.918, 6.937, 21.301], [7.636, 6.944, 19.911], [6.159, -0.056, 21.294], [4.868, 8.693, 21.658], [0.222, 8.413, 12.855], [0.92, 3.436, 21.301], [2.38, -0.064, 19.901], [4.908, 3.439, 19.706], [1.585, 8.761, 14.208], [7.792, 8.657, 15.265], [8.977, 5.133, 18.188], [6.161, 3.443, 21.294], [5.835, 8.551, 16.776], [0.877, 5.416, 17.38], [7.308, 5.194, 21.723], [0.732, 8.466, 16.977], [2.383, 3.439, 19.904], [10.123, 8.692, 21.678], [5.864, 9.223, 14.775], [1.529, 3.063, 16.993], [2.07, 1.685, 21.718], [9.16, 1.753, 18.021], [6.161, 6.944, 21.291], [1.761, 3.784, 12.531], [6.804, 6.195, 14.001], [2.461, 8.882, 15.918], [2.557, 4.923, 16.301], [10.369, 9.738, 11.188], [3.5, 1.688, 20.187], [7.311, 1.695, 21.728], [7.632, -0.055, 19.912], [4.687, 6.969, 17.574], [7.308, 8.695, 21.724], [3.499, 5.191, 20.186], [10.341, 10.178, 17.618], [2.38, 6.939, 19.899], [8.75, 8.694, 20.205], [8.999, 8.678, 18.087], [6.901, 3.629, 16.015], [3.568, 1.371, 17.948], [4.907, -0.058, 19.705], [10.128, 1.686, 21.675], [10.159, -0.068, 19.719], [9.973, 6.844, 17.48], [7.835, 1.866, 16.304], [2.616, 1.816, 16.33], [4.97, 6.16, 14.145], [7.191, 0.521, 14.768], [4.2, 10.267, 15.686], [7.385, 7.24, 16.485], [4.661, 5.412, 15.661], [1.631, 0.28, 16.653], [10.044, 8.651, 9.778], [9.574, 9.949, 13.611]]}, "run_times": ["melt and quench of 2 cells with the learned potential PET-MAD, 64 runs (153 atoms): 1,897 to 5,195 s each on 4 vCPUs (AMD EPYC, Intel Xeon).", "r²SCAN relaxation, 127 runs (153 atoms): 91 to 842 s each on 16 vCPUs (AMD EPYC, Intel Xeon).", "HSE06 single point, 4 runs (153 atoms): 380 to 517 s each on 16 vCPUs (AMD EPYC)."]}